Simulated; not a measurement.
{"formula": "CrO3", "space_group": "C2/c", "property": "effective masses", "method": {"name": "r²SCAN+rVV10 without spin–orbit coupling or phonons, as the bare bands' conductivity masses, averaged over each edge's carriers at 300 K", "program": "The DFT code and BoltzTraP2 26.3.1"}, "notes": ["A carrier's mass is the harmonic mean over directions.", "The distance to the next band is the least at one k-point, among the states within 0.1 eV of the edge.", "Values are capped at 50 mₑ. A heavier mass is only rough, and the interpolation's noise can make it far too light.", "Coordinates of k are in the reciprocal axes of the conventional cell.", "The remaining notes are on the crystal's structure and ground state.", "In a chromate or an alkali metal's vanadate, the gap in r²SCAN+rVV10 can be too wide, as four were by 15 to 23% in our tests."], "caution": "Some of these results are doubtful; see the notes after them.", "structure": {"cell": {"a": 9.706, "b": 8.708, "c": 5.738, "beta": 110.39}, "sites": [["Cr", "8f", 0.2136, 0.0931, 0.2355], ["O", "8f", 0.1159, 0.3985, 0.6631], ["O", "8f", 0.1492, 0.0043, 0.4509], ["O", "8f", 0.1515, 0.2612, 0.1923]], "relaxed_in": "r²SCAN+rVV10", "starting_structure": "a calculated one from the Alexandria database"}, "values": {"electron_mass_mₑ": 13, "electron_masses_by_direction_mₑ": {"at 7° from the normal to the ab plane": 6.5, "at 7° from a": 18, "along b": "over 50"}, "electron_density_of_states_mass_mₑ": 19, "effective_density_of_conduction_states_at_300_K_per_cm3": 2e+21, "conduction_bottom_at": "near k = (0, 0.64, 0)", "distance_to_the_next_conduction_band_eV": 0.0, "hole_mass_mₑ": 4.9, "hole_masses_by_direction_mₑ": {"normal to the bc plane": 2.2, "along b": 9.6, "along c": 19}, "hole_density_of_states_mass_mₑ": 8.9, "effective_density_of_valence_states_at_300_K_per_cm3": 6.7e+20, "valence_top_at": "Γ", "distance_to_the_next_valence_band_eV": 0.0}, "ground_state": {"method": "r²SCAN+rVV10", "program": "dft", "energy_above_hull_meV_per_atom": 55, "magnetic_order": "none"}, "notes_on_the_results": {"notes": ["Electrons, whose edge lies at a point near k = (0, 0.64, 0): 6.55 mₑ at 7° from the normal to the ab plane, 18.5 at 7° from a and 50 along b, with a harmonic mean of 13.2. Their density-of-states mass, with all bands and valleys, is 18.7 mₑ. At the edge's own wavevector, the next band lies 0.11 eV higher. Among the states within 0.1 eV of the edge, that vertical distance falls to zero.", "The remaining notes are on the crystal's structure and ground state.", "Another structure of this formula, one from the Materials Project in space group Ama2, lies 12 meV per atom below the crystal."], "on_the_method": {"known_error": "We have no test on bands as narrow as its electrons' and holes', whose masses depend strongly on the functional, and whose real carriers often hop as small polarons."}}, "run_times": {"this_property": ["r²SCAN+rVV10 single point with band energies, 5 runs (16 atoms, 45 k-points): from 7 s (bands at 76 k-points) to 16 s (bands at 320 k-points) on 16 vCPUs (AMD EPYC), summing to 57 s.", "BoltzTraP2, band interpolation and Boltzmann transport (16 atoms, 10 bands, 607 irreducible k-points): 11 s on 4 vCPUs (AMD EPYC).", "Together these used 16 vCPU-minutes."]}}